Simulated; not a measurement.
{"formula": "Bi12SiO20", "space_group": "I23", "property": "surface energy and band edges", "of": {"face": "(1 0 0)", "terminations": ["2 O, with 4 Bi at 0.46 Å beneath it as cut", "2 O, with Bi2O2 at 0.80 Å beneath it as cut"]}, "method": {"name": "r²SCAN on a slab, with HSE06 for the band edges that are marked so", "program": "dft", "known_error": "In our tests on ten faces, ionisation energies were on average 0.4 eV off in HSE06 and 0.8 in r²SCAN, and up to 1.1 and 1.7 too low (MgO), and seven faces' affinities 0.3 and 0.4 eV off on average, and up to 0.9 and 1.2; the surface energy is untested."}, "notes": ["The band edges are the crystal's own, and leave out the face's states in the gap, which either side may hold.", "The cut breaks 13.6 Bi–O (2.22 to 2.66 Å) bonds per nm², for the two new faces together.", "The slab's two sides differ, so its energy and stress are their means, and any pair of numbers is in the order of the terminations.", "The slab is bare and stoichiometric. A learned potential (PET-OMat) chose its cut and starting positions, from which r²SCAN relaxed it, with its middle held. A reconstruction may have been missed.", "The remaining notes are on the crystal's structure and ground state.", "With spin–orbit coupling a gap in r²SCAN is usually too narrow, so it needn't be nearer the real one than the gap without."], "caution": "The crystal's structure or ground state is in some doubt; see the notes after the results.", "values": {"mean_surface_energy_J_per_m2": 0.59, "ionisation_energy_eV": [5.55, 5.94], "electron_affinity_eV": [2.64, 3.03], "ionisation_energy_hse06_eV": [6.02, 6.42], "electron_affinity_hse06_eV": [2.41, 2.81], "filled_surface_states_above_valence_top_eV": 0.31, "mean_tensile_surface_stress_averaged_over_directions_N_per_m": -0.3, "outer_atoms_move_out_from_slab_middle_A": [{"O": -0.08}, {"O": -0.28}]}, "structure": {"cell": {"a": 10.147}, "sites": [["Bi", "24f", 0.0162, 0.1759, 0.3178], ["Si", "2a", 0, 0, 0], ["O", "8c", 0.1972, 0.1972, 0.1972], ["O", "8c", 0.4061, 0.4061, 0.4061], ["O", "24f", 0.0136, 0.3667, 0.7503]], "relaxed_in": "r²SCAN", "starting_structure": "a measured one from the Crystallography Open Database", "slab": {"atoms": 132, "thickness_A": 20.3, "surface_cell": {"a": 10.15, "b": 10.15, "gamma": 90.0}}}, "ground_state": {"method": "r²SCAN", "program": "dft", "energy_above_hull_meV_per_atom": 0, "magnetic_order": "none"}, "notes_on_the_results": {"notes": ["Relaxing forms new Bi–O bonds of 2.19 Å in place of severed ones.", "The values leave out spin–orbit coupling, which takes the crystal's gap from 2.91 to 2.56 eV, and can move both band edges.", "The remaining notes are on the crystal's structure and ground state.", "The ground state's band edges weren't searched for again with spin–orbit coupling, so its gap with that may be too wide.", "Without spin–orbit coupling, a wide gap in r²SCAN of an oxide of Bi is typically within about 10% of the measured edge of absorption."]}, "run_times": {"this_property": ["The learned potential PET-OMat, first guess at the structure, which DFT may not use (33 atoms): 13 s on 4 vCPUs (AMD EPYC).", "The learned potential PET-OMat, screening and relaxations of candidate slabs, 6 runs: from 13 s (at most 128 atoms) to 10 min (at most 200 atoms, 5 faces) on 16 vCPUs, summing to 29 min.", "r²SCAN relaxation in a fixed cell, 6 runs (cell with vacuum): from 31 s (66 atoms, 4 k-points, 6 steps) to 2.9 min (198 atoms, 2 k-points, 6 steps) on 16 vCPUs (AMD EPYC), summing to 11 min.", "r²SCAN single point, 15 runs: from 19 s (66 atoms, 4 k-points, cell with vacuum) to 16 min (165 atoms, 28 k-points, cell with vacuum) on 16 vCPUs (AMD EPYC), summing to 50 min.", "r²SCAN single point, 4 runs (33 atoms): from 45 s (32 k-points) to 86 s (36 k-points) on 4 vCPUs (AMD EPYC), summing to 4.4 min.", "r²SCAN single point with band energies, 3 runs (cell with vacuum): from 1.9 min (99 atoms, 9 k-points, bands at 13 k-points) to 9.3 min (198 atoms, 4 k-points, bands at 10 k-points) on 16 vCPUs (AMD EPYC), summing to 14 min.", "r²SCAN single point with band energies (33 atoms, 3×3×3 k-mesh, bands at 1 k-point): 13 s on 4 vCPUs (AMD EPYC).", "HSE06 single point with band energies (33 atoms, 3×3×3 k-mesh, bands at 2 k-points): 98 s on 16 vCPUs (AMD EPYC).", "HSE06 single point (66 atoms, 4 k-points, cell with vacuum): 28 min on 16 vCPUs (AMD EPYC).", "HSE06 single point, 2 runs (cell with vacuum): 69 min (132 atoms, 2 k-points) and 76 min (99 atoms, 4 k-points) on 32 vCPUs.", "Together these used 113 vCPU-hours.", "These runs were for 5 cuts of its faces together."]}}